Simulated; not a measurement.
{"what": "The passage of one Mo atom through monolayer 1H-MoS₂ with no defect.", "series": ["Metals through monolayer 1H-MoS₂ with no defect (the metal changes)", "Mo through monolayer 1H-MoS₂ with no defect, under biaxial tension (the strain changes)", "Mo through openings in monolayer 1H-MoS₂ (the opening changes)", "Mo through sheets with no defect (the sheet changes)"], "method": "Plane-wave PAW DFT in our DFT code, with a smooth cutoff about 450 eV, Gaussian smearing of 0.01 eV, a dipole correction and a search for lower electronic states at each minimum and top. Structures, and every value that names no other method, are from r²SCAN+rVV10 on Γ alone, at its own lattice constant. The values of HSE06+rVV10, rev-vdW-DF2, RPBE are single points at those structures, and not their own minima or saddles. HSE06's rVV10 has our DFT code's own fitted damping. RPBE has no dispersion. Each value under energies includes the change that r²SCAN+rVV10 gave on a Γ-centred 3×3 k-mesh. The periodic cell is neutral, with one guest, and the sheet free-standing, with no substrate, metal film or field. Energies are static, with no zero-point or thermal terms, and with collinear spin and no spin–orbit coupling.", "search": "The learned potential PET-MAD-S 1.6 proposed the structures: it dropped the atom on up to ten spots of each face (or of one, where they're alike) and put it at 16 random places in the sheet, all within 2.4 Å of the cell's middle, and relaxed 9 ways through, of which 3 had their minima relaxed in DFT. The minima and tops given here were then relaxed in r²SCAN+rVV10, with every atom free and the cell fixed, the tops by a climbing elastic band. The atom was also dropped on any of the usual sites that those lacked in r²SCAN+rVV10 itself. The path is the lowest over all those hops, which may be joined through copies by symmetry. Hops that looked far lower than the highest weren't climbed. No path was tried on which the atom stays behind in place of one of the sheet's, so a lower route may exist.", "lab_check": "The barriers are unchecked, as we found no measured one for a metal's passage through a known opening. Against related measurements, mostly on supported sheets or bulk crystals, r²SCAN+rVV10 missed two of our marks. Taking a top under the free atom's energy plus 0.3 eV as passable, it gave 4 of 5 reported outcomes (3 of them inferred with DFT's help), but not the only one that was blocked, Au at bilayer silica. For K on graphene it gave a binding 46% (0.46 eV) stronger, and a height just over 7% lower, than those on graphite, against marks of 25% and 7%. It met our marks on 6 bond lengths in graphene's holes (1.2% off on average; 4 are EXAFS fits of N-doped carbon powders) and on adatoms' sites and magnetism (5 of 6 right, but not Co's site).", "known_errors": "The search can miss a lower path or minimum. A second one, with other random starts and twice the effort, moved 5 of 58 random cases' barriers by over 0.1 eV: one down by 0.4 eV (53%), and four up by 8 to 14%. Another learned potential led DFT to a barrier over 0.1 eV lower in 2 of 27 (by 4 to 5%), and to such a deeper minimum in 1 of 28 (by 7% of its binding). Cells about twice as large moved 10 barriers by 0.05 eV on average (1.5% of their mean, but 45% of the smallest), and their binding energies by up to 7%, though the cases that depend most on the k-mesh weren't among them. In 4 cases VASP, on the same structures, differed by up to 0.02 eV in the barrier (at most 8%) and up to 0.13 eV in the binding energy (29% of that one).", "definitions": "A minimum counts if the guest has pulled none of the sheet's atoms from its place, or else only where no other was found. A landing is the lowest such one that an atom dropped from that side relaxed into, which can lie within the sheet, or at which the proposed paths stopped at over 2.1 Å from the middle on that side, if the way from there has the same top. A barrier is the path's top over that landing, so it leaves out the energy to get away again afterwards. The binding energy is the free atom's and the empty sheet's, less that of the deepest minimum that counts, which needn't lie on the path. A height is over the sheet's middle plane, as that lies about the atom. The solid metal is bcc Mo.", "doubts": ["Some of these results are doubtful; see the notes after them."], "empty_sheet": {"cell": "Mo27S54", "unstrained_lattice_constant_A": 3.172, "faces_are_alike": true, "widest_straight_channel_radius_to_the_nuclei_A": 1.83, "cell_moment_muB": {"r²SCAN+rVV10": 0.0, "HSE06+rVV10": 0.0, "rev-vdW-DF2": 0.0, "RPBE": 0.0}, "highest_filled_and_lowest_empty_level_from_the_upper_vacuum_eV": {"r²SCAN+rVV10": [-6.17, -4.39], "HSE06+rVV10": [-6.45, -4.27]}}, "free_atom_moment_muB": {"r²SCAN+rVV10": 6.0, "HSE06+rVV10": 6.0, "rev-vdW-DF2": 6.0, "RPBE": 6.0}, "outcome": "A trap lies on the path, out of which the atom has to climb about 3.3 eV in r²SCAN+rVV10, more than the barrier from above. In r²SCAN+rVV10 the cell's moment is 4 μB at the upper landing and 2 at the top, so the barrier assumes that the spin changes freely on the way.", "energies": {"barrier_from_above_eV": {"r²SCAN+rVV10": 2.09, "HSE06+rVV10": 1.69, "rev-vdW-DF2": 1.87, "RPBE": 2.33}, "binding_energy_eV": {"r²SCAN+rVV10": 1.66, "HSE06+rVV10": 1.67, "rev-vdW-DF2": 2.47, "RPBE": 1.31}, "top_over_the_free_atom_eV": {"r²SCAN+rVV10": 0.91, "HSE06+rVV10": 0.48, "rev-vdW-DF2": 0.16, "RPBE": 1.51}, "top_over_the_deepest_minimum_eV": {"r²SCAN+rVV10": 2.57, "HSE06+rVV10": 2.15, "rev-vdW-DF2": 2.63, "RPBE": 2.82}, "deepest_minimum_over_the_solid_metal_eV": {"r²SCAN+rVV10": 4.33}, "top_over_the_solid_metal_eV": {"r²SCAN+rVV10": 6.9}}, "landing_from_above": {"nearest_neighbours_A": {"S": [2.27, 2.36, 2.36], "Mo": [2.82]}, "guest_hirshfeld_moment_muB": 2.9, "guest_bader_charge_e": 0.92, "largest_move_of_a_sheet_atom_A": 0.45, "cell_moment_muB": {"r²SCAN+rVV10": 4.0, "HSE06+rVV10": 4.0, "rev-vdW-DF2": 4.0, "RPBE": 4.0}, "highest_filled_and_lowest_empty_level_from_the_upper_vacuum_eV": {"r²SCAN+rVV10": [-4.73, -4.09], "HSE06+rVV10": [-4.98, -3.9]}}, "top_of_the_path": {"nearest_neighbours_A": {"Mo": [2.39, 2.39, 2.39], "S": [2.4, 2.4, 2.41, 2.42, 2.42, 2.42]}, "guest_hirshfeld_moment_muB": 0.04, "guest_bader_charge_e": 1.09, "largest_move_of_a_sheet_atom_A": 0.59, "cell_moment_muB": {"r²SCAN+rVV10": 2.0, "HSE06+rVV10": 2.0, "rev-vdW-DF2": 2.0, "RPBE": 2.0}, "highest_filled_and_lowest_empty_level_from_the_upper_vacuum_eV": {"r²SCAN+rVV10": [-4.99, -4.67], "HSE06+rVV10": [-5.29, -4.56]}, "energy_of_bending_the_sheet_alone_eV": 6.88}, "lower_minimum_with_an_atom_of_the_sheet_out_of_its_place": {"under_the_deepest_that_counts_eV": 0.74, "from_the_axis_A": 2.3, "nearest_neighbours_A": {"S": [2.12, 2.47, 2.47], "Mo": [2.61, 2.61, 3.08]}, "sheet_bonds_opened": ["Mo–S from 2.40 to 4.34 Å", "Mo–S from 2.40 to 3.85 Å", "Mo–S from 2.40 to 4.34 Å"]}, "structures": {"about": "Cartesian positions in Å, from r²SCAN+rVV10, of the guest and of 24 of the sheet's atoms about its way.", "cell": [[14.276, 8.242, 0.0], [-14.276, 8.242, 0.0], [0.0, 0.0, 17.0]], "empty": ["Mo 4.76 -0.92 0.00", "Mo 3.17 1.83 0.00", "S 4.76 0.92 1.56", "S 4.76 0.92 -1.56", "Mo 0.00 1.83 0.00", "S 1.59 0.92 1.56", "S 1.59 0.92 -1.56", "S 0.00 3.66 1.56", "S 0.00 3.66 -1.56", "Mo 0.00 -3.66 0.00", "S 1.59 -4.58 1.56", "S 1.59 -4.58 -1.56", "Mo -1.59 -0.92 0.00", "S 0.00 -1.83 1.56", "S 0.00 -1.83 -1.56", "Mo 3.17 -3.66 0.00", "Mo 1.59 -0.92 0.00", "S 3.17 -1.83 1.56", "S 3.17 -1.83 -1.56", "S -3.17 -1.83 1.56", "S -3.17 -1.83 -1.56", "Mo -3.17 1.83 0.00", "S -1.59 0.92 1.56", "S -1.59 0.92 -1.56"], "landing_from_above": ["Mo 1.59 -0.77 2.87", "Mo 4.77 -0.91 0.02", "Mo 3.18 1.86 0.06", "S 4.78 0.92 1.59", "S 4.74 0.92 -1.52", "Mo -0.01 1.86 0.06", "S 1.59 1.25 1.85", "S 1.59 0.88 -1.43", "S -0.02 3.73 1.57", "S 0.00 3.64 -1.54", "Mo -0.01 -3.70 0.00", "S 1.59 -4.61 1.54", "S 1.59 -4.58 -1.57", "Mo -1.60 -0.91 0.02", "S -0.06 -1.91 1.62", "S 0.00 -1.83 -1.51", "Mo 3.18 -3.70 0.00", "Mo 1.59 -0.97 0.06", "S 3.23 -1.91 1.62", "S 3.17 -1.83 -1.51", "S -3.20 -1.84 1.55", "S -3.16 -1.82 -1.56", "Mo -3.17 1.83 0.01", "S -1.61 0.92 1.59", "S -1.57 0.92 -1.52"], "top_of_the_path": ["Mo 0.03 -0.02 0.04", "Mo 4.88 -0.97 -0.03", "Mo 3.21 1.85 0.00", "S 4.77 0.88 1.54", "S 4.77 0.91 -1.56", "Mo 0.01 2.38 0.04", "S 1.56 1.03 1.57", "S 1.61 0.92 -1.54", "S 0.00 3.96 1.68", "S 0.00 3.94 -1.65", "Mo 0.00 -3.70 0.00", "S 1.62 -4.57 1.54", "S 1.60 -4.58 -1.56", "Mo -2.05 -1.19 0.04", "S -0.11 -1.86 1.57", "S 0.01 -1.85 -1.54", "Mo 3.29 -3.74 -0.03", "Mo 2.09 -1.21 -0.08", "S 3.41 -1.97 1.62", "S 3.46 -2.00 -1.73", "S -3.43 -1.98 1.68", "S -3.41 -1.97 -1.65", "Mo -3.21 1.85 0.02", "S -1.60 0.92 1.56", "S -1.58 0.91 -1.49"]}, "notes_on_the_results": {"doubts": ["At the top an electronic state lies 0.10 eV under the one that the band followed. Its energy is given, though the structure isn't that state's own saddle."]}, "run_times": ["relaxation with r²SCAN+rVV10 in our DFT code (3 atoms): 6 s on 8 vCPUs (AMD EPYC).", "starting structures, relaxed by the learned potential PET-MAD-S 1.6 (81 atoms): 48 s on 4 vCPUs (AMD EPYC).", "r²SCAN+rVV10 relaxations in our DFT code, with searches for lower electronic states, 13 runs (81 to 82 atoms): 88 to 312 s each on 16 vCPUs (AMD EPYC).", "a search for resting places and paths, by the learned potential PET-MAD-S 1.6 (82 atoms): 2,167 s on 8 vCPUs (AMD EPYC).", "r²SCAN+rVV10 climbing elastic band in our DFT code, with a search for lower electronic states at its top, 9 runs (82 atoms): 301 to 2,197 s each on 16 vCPUs (AMD EPYC).", "single points in our DFT code, with searches for lower electronic states, by r²SCAN+rVV10, rev-vdW-DF2, RPBE, 5 runs (1 to 82 atoms): 29 to 557 s each on 16 vCPUs (AMD EPYC).", "HSE06+rVV10 single point in our DFT code, started from r²SCAN+rVV10's, with searches for lower electronic states, 5 runs (1 to 82 atoms): 16 to 49 s each on one H200.", "single points in our DFT code, with searches for lower electronic states, by r²SCAN+rVV10 (81 atoms): 377 s on 16 vCPUs (Intel Xeon).", "r²SCAN+rVV10 relaxation of the solid metal in our DFT code (1 atoms): 9 s on 8 vCPUs (AMD EPYC)."]}